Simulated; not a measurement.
{"formula": "ZrSi2O6", "space_group": "C2/c", "property": "point defect", "of": {"defect": "Nb on Zr's site"}, "method": {"name": "HSE06 supercell at one k-point, with the atoms held where r²SCAN left them after a search in PBEsol, and corrected for its size", "program": "VASP 6.6.1, with our DFT code for the band gap and the permittivities, and pydefect 0.10.1 for the correction"}, "notes": ["Charges from +1 to −3 were calculated, in a supercell of 72 atoms whose images lie 9.9 Å apart. There, at one mean-value k-point, away from Γ, VASP relaxed 21 defect structures with PBEsol, and then, with r²SCAN, the best at each charge that the defect held. A relaxation stops, often at its first step in the second functional, once it is predicted to gain under 4 meV more in the first or 8 meV in the second, and that gain is counted. One that runs out of steps may have up to 50 meV left. The size correction (after Kumagai and Oba) uses a static permittivity of 6.6 to 8.1 by axis.", "VASP then ran HSE06 on five of the defect's structures and on the perfect cell, with the atoms held. Those are the states that were stable in r²SCAN or might become so, with any other spin that lay lowest in PBEsol but that neither of the two could hold, and the hybrid hasn't tested any other charge. The valence-band top is the perfect cell's highest level, moved by r²SCAN's step from its k-point to the true top, and the gap of 6.8 eV is HSE06's by our DFT code.", "Where Nb has a partly filled d or f shell, its levels are less sure, since its structures and spins come from semilocal functionals, and a hybrid too can misplace such a shell.", "Each charge's spin was chosen at a k-point that splits degenerate levels, and in PBEsol unless another came close there, so a higher one may be the true one. Only the nearest neighbours are listed, so longer bonds may be left out.", "The remaining notes are on the crystal's structure and ground state.", "The gap in r²SCAN is typically 20 to 30% too narrow, by our tests."], "caution": "Some of these results are doubtful; see the notes after them.", "values": {"host_band_gap_eV": 6.79, "stable_charges": [1, 0, -1, -2], "transition_levels": [{"charges": "+1/0", "above_valence_band_eV": 3.8, "below_conduction_band_eV": 2.98}, {"charges": "0/-1", "above_valence_band_eV": 5.44, "below_conduction_band_eV": 1.34}, {"charges": "-1/-2", "above_valence_band_eV": 6.43, "below_conduction_band_eV": 0.36}]}, "structure": {"cell": {"a": 9.901, "b": 9.202, "c": 5.373, "beta": 109.2}, "sites": [["Zr", "4e", 0, 0.1175, 0.25], ["Si", "8f", 0.2011, 0.4208, 0.2432], ["O", "8f", 0.1228, 0.0643, 0.6418], ["O", "8f", 0.1447, 0.2553, 0.2124], ["O", "8f", 0.1442, 0.4998, 0.9595]], "relaxed_in": "r²SCAN", "starting_structure": "a calculated one from the Alexandria database"}, "ground_state": {"method": "r²SCAN", "program": "our DFT code", "energy_above_hull_meV_per_atom": 58, "magnetic_order": "none"}, "notes_on_the_results": {"notes": ["As the Fermi level rises through the gap, the defect's charge goes from +1 to 0, then −1, then −2. (+1/0) lies 3.80 eV above the valence-band top and 2.98 eV below the conduction-band bottom. (0/−1) lies 5.44 eV above the valence-band top and 1.34 eV below the conduction-band bottom. (−1/−2) lies 6.43 eV above the valence-band top and 0.36 eV below the conduction-band bottom.", "Counting from the valence-band top, the study from r²SCAN's energies, in the same gap, has (+1/0) at 4.03 eV; (0/−1) at 5.45 eV; (−1/−2) at 6.29 eV.", "At a charge of +1, it has 6 O at 1.90 to 2.17 Å, where Zr had 6 O at 1.97 to 2.25 Å. At a charge of 0, with one unpaired electron and 93% of the atoms' spin on one Nb, it has 6 O at 1.94 to 2.21 Å, where Zr had 6 O at 1.97 to 2.25 Å. At a charge of −1, with two unpaired electrons and 90% of the atoms' spin on one Nb, it has 6 O at 2.04 to 2.25 Å, where Zr had 6 O at 1.97 to 2.25 Å. At a charge of −2, with three unpaired electrons and 79% of the atoms' spin on one Nb, it has 6 O at 2.14 to 2.25 Å, where Zr had 6 O at 1.97 to 2.25 Å.", "In the study in r²SCAN, the last electron at a charge of −2 is bound hardly more deeply, if at all, than one that traps itself in the perfect crystal, which gains 0.96 eV with its self-interaction avoided. So it may belong or pass to the host, and that charge may not be stable. HSE06 often makes so wide a gap too narrow, by a few tenths of an eV or, in the widest, by over 2 eV, so levels may lie further from one edge or both than is given, and one just inside the true gap may be missed."], "on_the_method": {"known_error": "Twenty donors' levels were 0.13 eV from measured ones on average, but the eight deeper than 0.1 eV were 0.3 off and the worst 1.2."}}, "run_times": {"this_property": ["Our DFT code, r²SCAN single point (18 atoms, 45 k-points): 8 s on 4 vCPUs (Intel Xeon 6975P-C).", "Our DFT code, HSE06 single point with band energies (18 atoms, 24 k-points, bands at 3 k-points): 52 s on 16 vCPUs (Intel Xeon).", "Our DFT code, r²SCAN single point with band energies (18 atoms, 90 k-points, bands at 4 k-points): 53 s on 4 vCPUs (AMD EPYC 7R43).", "Our DFT code, r²SCAN DFPT Γ-point phonons, permittivity and Born charges with their ground state (18 atoms, 45 k-points, further k-points of its own for the field's response): 26 s on 16 vCPUs (AMD EPYC).", "pydefect, finite-size charge corrections, 26 runs: 2 to 3 s each on 4 vCPUs, summing to 65 s.", "Its runs, timed or not, include those on the perfect crystal, and the semilocal search for the defect's structures."]}}